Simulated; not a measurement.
{"material": "amorphous SiO₂/largely crystalline HfO₂ with an oxide layer of 75% Nb and 25% Zr", "family": "dipole layers between amorphous silica and largely crystalline hafnia", "design": {"dopant": "Nb", "codopant": "Zr", "share": 25}, "added_cations_1e14_per_cm2": {"Nb": 5.44, "Zr": 1.81}, "method": "Learned potentials made this structure. NEP89 quenched the two films, and PET-MAD relaxed them, and then, with every mass set to 25 u, melted the middle of the stack at 5000 K, held it at 3200 K for 4.5 ps, cooled it to 1400 K in 9 ps and then to 100 K, and relaxed it. r²SCAN at 500 eV (PAW, Γ point, dipole correction) then relaxed it for up to 12 steps, towards 0.12 eV/Å. Atoms tagged 0 stayed where the potentials put them, and those tagged 2 moved as one body. The undoped stacks' and crystalline oxides' values were calculated beforehand in the DFT code, with the same PAW files. A threshold shift is the vacuum step of a blank, which is the same stack with a layer of HfO₂, less this stack's.", "check_against_measurements": "This method missed its check: for six elements, differences between mean shifts were 0.32 V off, where 0.25 was allowed and predicting no change gives 0.44. That supports a large change's direction, and not its size. The other quantities are unchecked. No measured shift was compared for Nb. No measured shift was compared for Zr.", "limits": "There is no silicon channel, gate metal or fixed charge, and the layer was put at the interface by hand. The potentials have no explicit long-range electrostatics. PET-MAD's energies favour large dipoles more than r²SCAN's do, so it probably exaggerates differences between layers. The slab's free faces can set its gap. The melt's height is fixed by an assumed volume for each oxide, which the added thickness mostly repeats.", "note": "This is one small glass. Its step scatters from glass to glass by 0.6 to 1.2 V, depending on the layer, so only the mean of many is a prediction. A state's shares are as the DFT code divides it among the atoms, and another division would give other shares.", "zero_of_the_shifts": "The blank only adds HfO₂ to HfO₂, which should shift nothing, yet its vacuum step lies 0.26 ± 0.05 V from that of the stack with no layer, for an unknown cause. So the zero of these shifts is unsure by about that much, and those from the blank were mostly more negative than the measured ones. This layer's mean shift is negative from the blank and positive from the stack with no layer, so the calculation doesn't show which way it moves a threshold.", "threshold_shift_of_all_cells_V": {"mean": -0.156, "standard_error": 0.06, "cells": 126, "mean_from_the_stack_with_no_layer": 0.112}, "r2SCAN": {"vacuum_step_hafnia_less_silica_eV": -0.433, "slab_gap_eV": 3.211, "highest_filled_state_shares": {"Si": 0.0, "O": 0.96, "Hf": 0.04, "Nb": 0.0, "Zr": 0.0}, "lowest_empty_state_shares": {"Si": 0.0, "O": 0.33, "Hf": 0.07, "Nb": 0.51, "Zr": 0.09}, "threshold_shift_V": 0.037, "largest_force_left_eV_per_angstrom": 0.097, "dopants": {"Nb": {"effective_coordination_number": 4.89, "oxygen_bond_angstrom": 1.939, "share_of_its_oxygens_on_Si": 0.2, "share_of_its_oxygens_on_Hf": 0.67}, "Zr": {"effective_coordination_number": 5.72, "oxygen_bond_angstrom": 2.125, "share_of_its_oxygens_on_Si": 0.42, "share_of_its_oxygens_on_Hf": 0.5}}, "Si_O_Si_bridges": 42, "oxygens_on_one_Si": 12, "O_O_bonds": 0}, "structure_from_the_learned_potentials": {"cell_angstrom": [10.5, 10.5, 31.0], "elements": "Si O O Si Si Si Si O O Si Si O Si O O O O O O Si O O Si O O O O Si O Si O Si O O O O O O Si O O O Si O Si O Si Si O Si O Si Si O O Si O O O O O O O Si O Si O O O O O O O O O O Hf O O O O O O Hf Hf O Hf Hf Hf Hf O Hf O O Hf Hf Hf O O O O O O Hf Hf O O O O O O O Hf O O Hf O O O O O Hf O Hf O O O O O O O Hf O Hf O Hf Hf O O O Hf O Hf Hf O Nb Nb O O O O Zr Nb O O O O Zr O O O O O O Nb O Nb O O O Nb", "tags": "111001111100101010001101100110101000101010111000011100101001101101110101111211211211111112111211211121221121112122111221211122121221121121112211111111111111111111111111111", "positions_angstrom": [[1.829, 9.1, 16.132], [4.736, 4.684, 10.817], [1.304, 6.792, 13.136], [3.596, 3.694, 6.82], [5.059, 10.08, 8.64], [8.752, 2.325, 14.491], [2.605, 6.67, 12.175], [9.258, 10.204, 12.552], [8.914, 3.48, 13.406], [10.271, 7.133, 12.733], [6.963, 6.134, 8.407], [6.933, 4.547, 8.698], [9.551, 9.52, 11.112], [4.485, 0.013, 5.429], [3.237, 8.163, 11.876], [4.47, 0.942, 7.943], [0.374, 5.826, 16.032], [0.477, 1.61, 8.086], [4.698, 9.013, 7.492], [1.615, 8.083, 7.278], [4.582, 3.032, 12.85], [10.283, 5.813, 9.546], [4.222, 6.594, 6.772], [0.269, 4.002, 11.517], [8.196, 3.802, 10.901], [10.227, 4.294, 7.429], [6.672, 10.283, 8.806], [4.225, 9.376, 11.407], [6.202, 5.246, 13.114], [5.058, 1.201, 6.426], [9.365, 5.812, 12.431], [3.952, 9.093, 6.028], [10.177, 10.486, 9.972], [4.401, 7.62, 5.492], [2.312, 8.982, 6.069], [0.42, 6.954, 7.206], [1.768, 2.933, 15.648], [8.428, 6.353, 7.704], [4.472, 3.366, 9.873], [5.656, 6.439, 7.515], [8.562, 0.349, 16.273], [4.059, 3.789, 8.367], [3.557, 1.857, 12.165], [3.425, 2.368, 10.625], [7.315, 3.292, 9.636], [4.502, 2.638, 5.976], [7.608, 0.792, 7.907], [0.862, 3.185, 7.904], [8.03, 2.126, 8.778], [7.019, 8.063, 10.934], [9.491, 7.78, 13.988], [0.908, 4.917, 10.335], [9.959, 5.845, 7.945], [2.048, 3.235, 6.803], [8.181, 9.026, 10.424], [10.395, 0.1, 8.34], [6.746, 7.0, 9.76], [1.39, 3.783, 9.33], [3.802, 5.15, 6.171], [4.062, 9.722, 9.841], [10.409, 8.168, 11.475], [8.996, 0.065, 7.478], [3.637, 5.663, 12.921], [4.846, 4.658, 12.456], [0.916, 9.347, 8.079], [9.267, 4.247, 12.047], [5.902, 2.589, 10.004], [5.736, 8.855, 11.486], [6.688, 1.162, 6.591], [2.074, 5.926, 10.82], [2.917, 7.122, 7.687], [7.512, 7.399, 12.306], [10.064, 7.889, 19.182], [3.255, 5.619, 16.919], [9.159, 7.491, 21.808], [6.722, 0.267, 25.571], [9.776, 4.356, 19.427], [10.087, 1.391, 14.509], [8.652, 6.043, 23.931], [10.457, 3.278, 17.824], [9.592, 2.765, 20.542], [9.916, 4.003, 23.189], [10.365, 0.691, 18.23], [4.986, 7.605, 20.735], [1.519, 4.336, 16.965], [7.639, 0.615, 18.596], [4.142, 10.26, 18.092], [6.561, 3.832, 20.066], [0.18, 2.354, 22.142], [5.249, 5.844, 24.44], [1.104, 8.474, 21.028], [5.501, 2.234, 22.574], [0.906, 5.739, 18.466], [3.562, 9.435, 24.399], [2.919, 1.839, 19.95], [10.302, 5.918, 22.713], [7.588, 7.622, 23.224], [2.692, 10.43, 16.488], [9.125, 10.019, 20.778], [4.654, 3.418, 20.984], [6.634, 4.845, 25.414], [1.733, 3.214, 20.904], [0.354, 7.544, 23.695], [5.482, 9.886, 24.38], [0.461, 9.9, 19.668], [3.85, 1.047, 21.536], [7.396, 2.71, 23.481], [5.995, 6.364, 22.608], [2.873, 3.717, 18.519], [3.551, 7.837, 22.031], [1.974, 2.506, 23.315], [0.206, 5.628, 20.766], [2.726, 0.578, 23.143], [6.047, 7.914, 24.551], [5.651, 5.867, 19.91], [8.305, 7.203, 19.934], [5.561, 3.93, 18.351], [6.367, 0.299, 22.763], [4.608, 4.13, 23.417], [6.883, 8.361, 21.298], [3.495, 6.575, 24.942], [2.956, 4.194, 22.221], [5.2, 9.558, 19.804], [7.241, 9.405, 16.966], [8.53, 9.301, 23.842], [9.874, 0.835, 23.286], [5.172, 8.714, 17.004], [8.886, 2.43, 25.52], [3.584, 7.31, 18.997], [1.822, 5.669, 22.908], [4.442, 1.321, 23.967], [1.688, 6.863, 19.977], [8.079, 5.156, 20.48], [8.164, 0.959, 24.401], [1.137, 8.443, 17.447], [10.188, 9.33, 22.604], [8.288, 4.086, 24.616], [6.741, 1.919, 20.83], [1.11, 0.676, 21.218], [3.105, 5.485, 20.52], [2.445, 7.702, 23.698], [1.44, 9.633, 23.447], [7.058, 10.389, 20.466], [1.788, 1.249, 14.755], [2.417, 10.469, 19.155], [8.941, 1.682, 17.652], [5.646, 1.704, 15.123], [7.261, 8.759, 14.914], [3.946, 1.272, 14.699], [5.84, 0.546, 16.568], [8.727, 5.929, 18.114], [9.219, 9.741, 14.485], [7.089, 6.852, 14.044], [7.36, 1.468, 14.157], [2.824, 7.975, 15.543], [9.067, 8.37, 16.553], [7.964, 3.369, 18.483], [7.092, 4.532, 16.863], [5.71, 6.069, 17.204], [4.119, 0.298, 12.19], [5.268, 7.082, 14.647], [7.791, 5.754, 15.359], [0.821, 9.73, 15.006], [2.122, 1.77, 12.898], [10.14, 7.03, 17.233], [7.389, 8.501, 18.75], [4.11, 5.199, 18.701], [4.422, 1.534, 18.682], [5.778, 3.429, 15.743], [8.488, 2.957, 16.003], [4.409, 7.152, 16.256]]}, "structure_after_r2SCAN": {"cell_angstrom": [10.5, 10.5, 31.0], "elements": "Si O O Si Si Si Si O O Si Si O Si O O O O O O Si O O Si O O O O Si O Si O Si O O O O O O Si O O O Si O Si O Si Si O Si O Si Si O O Si O O O O O O O Si O Si O O O O O O O O O O Hf O O O O O O Hf Hf O Hf Hf Hf Hf O Hf O O Hf Hf Hf O O O O O O Hf Hf O O O O O O O Hf O O Hf O O O O O Hf O Hf O O O O O O O Hf O Hf O Hf Hf O O O Hf O Hf Hf O Nb Nb O O O O Zr Nb O O O O Zr O O O O O O Nb O Nb O O O Nb", "tags": "111001111100101010001101100110101000101010111000011100101001101101110101111211211211111112111211211121221121112122111221211122121221121121112211111111111111111111111111111", "positions_angstrom": [[1.622, 9.155, 16.136], [4.645, 4.654, 10.839], [1.253, 6.844, 13.167], [3.596, 3.694, 6.82], [5.059, 10.08, 8.64], [8.575, 2.381, 14.475], [2.524, 6.669, 12.186], [9.16, 10.255, 12.538], [8.818, 3.565, 13.427], [10.222, 7.186, 12.761], [6.963, 6.134, 8.407], [6.933, 4.547, 8.698], [9.491, 9.54, 11.119], [4.485, 0.013, 5.429], [3.192, 8.139, 11.868], [4.47, 0.942, 7.943], [0.15, 5.856, 16.062], [0.477, 1.61, 8.086], [4.698, 9.013, 7.492], [1.615, 8.083, 7.278], [4.477, 3.004, 12.877], [10.246, 5.796, 9.547], [4.222, 6.594, 6.772], [0.215, 3.972, 11.513], [8.153, 3.817, 10.91], [10.227, 4.294, 7.429], [6.672, 10.283, 8.806], [4.192, 9.351, 11.42], [6.045, 5.249, 13.149], [5.058, 1.201, 6.426], [9.383, 5.849, 12.386], [3.952, 9.093, 6.028], [10.129, 10.478, 9.963], [4.401, 7.62, 5.492], [2.312, 8.982, 6.069], [0.42, 6.954, 7.206], [1.582, 2.971, 15.671], [8.428, 6.353, 7.704], [4.437, 3.342, 9.878], [5.656, 6.439, 7.515], [8.388, 0.35, 16.271], [4.059, 3.789, 8.367], [3.459, 1.824, 12.169], [3.394, 2.328, 10.618], [7.298, 3.29, 9.634], [4.502, 2.638, 5.976], [7.608, 0.792, 7.907], [0.862, 3.185, 7.904], [8.03, 2.126, 8.778], [6.979, 8.012, 10.98], [9.458, 7.857, 14.01], [0.86, 4.897, 10.341], [9.959, 5.845, 7.945], [2.048, 3.235, 6.803], [8.121, 8.998, 10.471], [10.395, 0.1, 8.34], [6.726, 6.969, 9.783], [1.39, 3.783, 9.33], [3.802, 5.15, 6.171], [4.088, 9.706, 9.853], [10.372, 8.218, 11.501], [8.996, 0.065, 7.478], [3.498, 5.61, 12.935], [4.718, 4.63, 12.474], [0.916, 9.347, 8.079], [9.222, 4.28, 12.05], [5.882, 2.594, 10.007], [5.693, 8.801, 11.552], [6.688, 1.162, 6.591], [1.995, 5.932, 10.833], [2.917, 7.122, 7.687], [7.456, 7.328, 12.356], [9.843, 7.94, 19.214], [3.054, 5.644, 16.99], [8.793, 7.494, 21.866], [6.329, 0.275, 25.62], [9.496, 4.393, 19.453], [9.903, 1.438, 14.52], [8.258, 6.051, 23.98], [10.189, 3.332, 17.842], [9.223, 2.819, 20.584], [9.523, 4.011, 23.238], [10.072, 0.746, 18.314], [4.676, 7.562, 20.882], [1.262, 4.368, 16.983], [7.344, 0.664, 18.579], [3.806, 10.217, 18.219], [6.292, 3.816, 20.053], [-0.216, 2.358, 22.196], [4.856, 5.852, 24.489], [0.765, 8.498, 21.111], [5.114, 2.213, 22.601], [0.677, 5.771, 18.515], [3.169, 9.443, 24.448], [2.779, 2.006, 19.935], [9.904, 5.934, 22.768], [7.195, 7.63, 23.274], [2.468, 10.477, 16.554], [8.756, 9.99, 20.793], [4.262, 3.383, 20.956], [6.241, 4.853, 25.464], [1.375, 3.155, 20.936], [-0.039, 7.552, 23.744], [5.089, 9.894, 24.429], [0.172, 9.969, 19.769], [3.46, 1.064, 21.597], [7.002, 2.718, 23.53], [5.564, 6.412, 22.633], [2.591, 3.708, 18.553], [3.139, 7.796, 22.058], [1.58, 2.514, 23.364], [-0.155, 5.681, 20.808], [2.333, 0.586, 23.192], [5.654, 7.922, 24.6], [5.283, 5.831, 20.0], [8.066, 7.271, 19.948], [5.267, 4.016, 18.352], [5.974, 0.307, 22.812], [4.214, 4.138, 23.466], [6.556, 8.363, 21.343], [3.102, 6.583, 24.992], [2.546, 4.181, 22.306], [4.851, 9.516, 19.897], [7.01, 9.449, 16.962], [8.137, 9.309, 23.891], [9.481, 0.843, 23.335], [4.921, 8.784, 17.049], [8.493, 2.438, 25.569], [3.279, 7.291, 19.1], [1.429, 5.677, 22.957], [4.049, 1.329, 24.016], [1.367, 6.887, 20.087], [7.743, 5.194, 20.482], [7.771, 0.967, 24.45], [0.886, 8.498, 17.424], [9.809, 9.358, 22.646], [7.895, 4.094, 24.665], [6.378, 1.909, 20.841], [0.627, 0.591, 21.397], [2.726, 5.436, 20.585], [2.052, 7.71, 23.747], [1.047, 9.641, 23.496], [6.728, 10.367, 20.438], [1.631, 1.299, 14.743], [2.115, 10.607, 19.267], [8.673, 1.706, 17.65], [5.463, 1.769, 15.05], [7.075, 8.776, 14.886], [3.75, 1.271, 14.691], [5.742, 0.612, 16.439], [8.513, 5.987, 18.183], [9.058, 9.785, 14.461], [6.86, 6.882, 14.077], [7.193, 1.538, 14.088], [2.63, 8.02, 15.598], [8.788, 8.356, 16.613], [7.676, 3.404, 18.475], [6.821, 4.569, 16.856], [5.572, 6.186, 17.21], [4.043, 0.273, 12.202], [5.035, 7.116, 14.657], [7.6, 5.81, 15.376], [0.66, 9.804, 14.991], [2.004, 1.768, 12.867], [9.933, 7.072, 17.269], [7.122, 8.612, 18.815], [3.778, 5.234, 18.817], [4.246, 1.487, 18.665], [5.551, 3.493, 15.72], [8.261, 2.975, 15.999], [4.214, 7.18, 16.296]]}, "run_times": ["melt and quench of 2 cells with the learned potential PET-MAD, 64 runs (171 atoms): 4,089 to 6,558 s each on 4 vCPUs (AMD EPYC).", "r²SCAN relaxation, 128 runs (171 atoms): 105 to 1,025 s each on 16 vCPUs (AMD EPYC, Intel Xeon).", "HSE06 single point, 4 runs (171 atoms): 503 to 756 s each on 16 vCPUs (AMD EPYC)."]}